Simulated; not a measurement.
{"formula": "Pt3P2S8", "space_group": "P-3m1", "property": "one free layer's structure and bands, and the energy to peel it off the crystal", "method": {"name": "r²SCAN+rVV10, with HSE06 for the gap that is marked so", "program": "dft", "known_error": "In our tests its exfoliation energies lay within the wide scatter of measurements for three crystals and 35% under the one measurement for a fourth, the gaps of 11 monolayers were on average a fifth narrower than tunnelling spectra give on a substrate (which itself narrows them), and the ionisation energies of three dichalcogenides were within 0.15 eV of the usual values on a substrate, so that with the narrow gaps their affinities came out 0.4 to 0.6 eV too large, while wide-gap BN's ionisation energy was 1.5 eV too small. Those tests were all without HSE06."}, "notes": ["The layer's other figures leave out spin–orbit coupling.", "The layer was relaxed with about 14 Å of vacuum between its images, keeping its symmetry, and wasn't tested for distortions or unstable vibrations. Its cell is converged to about 0.3% by its stress, with any steps made between relaxations in fixed cells.", "The space group and the ground state are the bulk crystal's, as are the sizes of the errors in the later notes, though their warnings about the method hold for the layer too.", "The remaining notes are on the crystal's structure and ground state.", "The gap in r²SCAN+rVV10 is typically 20 to 30% too narrow, by our tests.", "With spin–orbit coupling a gap in r²SCAN+rVV10 is usually too narrow, so it needn't be nearer the real one than the gap without."], "caution": "Some of these results are doubtful; see the notes after them.", "values": {"exfoliation_energy_meV_per_Å2": 22.6, "exfoliation_energy_meV_per_atom": 73, "layer_band_gap_eV": 2.21, "layer_gap_is_direct": true, "layer_valence_top_at": "Γ", "layer_conduction_bottom_at": "Γ", "layer_band_gap_hse06_eV": 3.12, "layer_band_gap_with_spin_orbit_eV": 1.89, "layer_ionisation_energy_eV": 6.35, "layer_electron_affinity_eV": 4.14, "layer_magnetic_order": "none", "layer_thickness_between_outermost_nuclei_Å": 8.67, "layer_strain_when_freed_percent": 0.4, "layer_spacing_in_the_crystal_Å": 7.35, "shortest_contact_between_layers_Å": 3.61}, "structure": {"free_layer": {"layer_group_in_its_standard_setting": "p-3m1", "cell": {"a": 6.975, "b": 6.975, "gamma": 120.0}, "columns": ["element", "x", "y", "height_Å"], "atoms": [["Pt", 0.0, 0.5, 0.0], ["Pt", 0.5, 0.0, 0.0], ["Pt", 0.5, 0.5, 0.0], ["P", 0.3333, 0.6667, -2.447], ["P", 0.6667, 0.3333, 2.447], ["S", 0.3333, 0.6667, -4.336], ["S", 0.1823, 0.3645, -1.311], ["S", 0.1823, 0.8177, -1.311], ["S", 0.6355, 0.8177, -1.311], ["S", 0.3645, 0.1823, 1.311], ["S", 0.8177, 0.1823, 1.311], ["S", 0.8177, 0.6355, 1.311], ["S", 0.6667, 0.3333, 4.336]], "relaxed_in": "r²SCAN+rVV10"}, "bulk_crystal": {"cell": {"a": 6.949, "c": 7.352}, "sites": [["Pt", "3e", 0.5, 0, 0], ["P", "2d", "1/3", "2/3", 0.3327], ["S", "2d", "1/3", "2/3", 0.5918], ["S", "6i", 0.1815, 0.8185, 0.1795]], "relaxed_in": "r²SCAN+rVV10", "starting_structure": "a calculated one, made by putting other elements into a structure from the Materials Project or the Crystallography Open Database and relaxing it with the learned potential PET-OMat"}}, "ground_state": {"method": "r²SCAN+rVV10", "program": "dft", "energy_above_hull_meV_per_atom": 53, "magnetic_order": "none"}, "notes_on_the_results": {"notes": ["Where the edges lie is less sure than the gap, since other valleys may come close.", "In HSE06, by the DFT code, at the same positions and without spin–orbit coupling, the layer's gap is 3.12 eV, direct or nearly so. The crystal's gap in HSE06 is 2.87 eV.", "In the DFT code's r²SCAN+rVV10, the layer's gap is 1.89 eV with spin–orbit coupling and 2.21 eV without.", "The shortest contact between the crystal's layers is Pt–S, which may be partly a chemical bond, unlike those in the van der Waals crystals of our tests."]}, "run_times": {"this_property": ["r²SCAN+rVV10 single point, 4 runs (13 atoms): from 10 s (9 k-points, cell with vacuum) to 21 s (16 k-points, cell with vacuum) on 4 vCPUs (AMD EPYC), summing to 57 s.", "r²SCAN+rVV10 single point (13 atoms, 4×4×4 k-mesh): 7 s on 16 vCPUs (AMD EPYC).", "r²SCAN+rVV10 relaxation in a fixed cell, 3 runs (13 atoms, 16 k-points, cell with vacuum, 5 steps): 9 to 10 s each on 16 vCPUs (AMD EPYC), summing to 28 s.", "r²SCAN+rVV10 single point with band energies, 3 runs (13 atoms, 16 k-points, cell with vacuum): from 8 s (bands at 14 k-points) to 9 s (bands at 9 k-points) on 16 vCPUs (AMD EPYC), summing to 26 s.", "r²SCAN+rVV10 single point with band energies (13 atoms, 16 k-points, bands at 8 k-points, cell with vacuum): 30 s on 4 vCPUs (AMD EPYC).", "HSE06 single point with band energies (13 atoms, 16 k-points, bands at 3 k-points, cell with vacuum): 32 s on 32 vCPUs (AMD EPYC).", "HSE06 single point with band energies (13 atoms, 36 k-points, bands at 3 k-points): 21 s on 16 vCPUs (Intel Xeon).", "r²SCAN+rVV10+SOC single point with band energies, 2 runs (13 atoms, 9 k-points, cell with vacuum): 12 s (bands at 7 k-points) and 13 s (with a search for the band edges over many further k-points) on 16 vCPUs (AMD EPYC).", "Together these used 51 vCPU-minutes."]}}